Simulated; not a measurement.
{"formula": "AgMnS2", "space_group": "Cm", "property": "relaxed structure and formation energy", "method": {"name": "r²SCAN", "program": "dft", "known_error": "On magnetic metals in our tests, it missed measured formation enthalpies by 0.08 eV per atom and volumes by 2% on average. Its competing phases and elements may have used any of our builds. Put on one zero, their energies agreed within 0.13 meV per atom in nine of ten, but about one magnetic run in fifty ended in another state."}, "notes": ["A learned potential took the relaxation's first steps, and DFT finished it. No distortion of lower symmetry was looked for, except any that an order of spins or orbitals brings, so the crystal may be unstable against one.", "The hull is built from a list of measured and predicted phases of these elements, in the same method. Most of those were relaxed by a learned potential and then loosely by DFT, which in a few left the potential's cell as it was.", "In our tests the cohesive energies of 22 transition metals missed by 0.4 eV per atom on average, and a compound carries its elements' errors in proportion.", "The states at the Fermi level are averaged over about 0.1 eV.", "A label such as S1 counts that element's sites, in the structure's order.", "The formation energy is relative to fcc Ag, antiferromagnetic δ-Mn (lower in r²SCAN than its usual form) and orthorhombic S₈.", "Without a U, r²SCAN can turn an insulating sulfide or selenide with moments into a metal, as r²SCAN did GaV₄S₈ in our tests, though most such metals had no gap in HSE06 either.", "r²SCAN can give a metal moments that are too large, or that the real one lacks, and can choose the wrong order."], "caution": "Some of these results are doubtful; see the notes after them.", "structure": {"cell": {"a": 6.054, "b": 3.626, "c": 6.821, "beta": 91.25}, "sites": [["Ag", "2a", 0, 0, 0], ["Mn", "2a", 0.2746, 0, 0.5355], ["S", "2a", 0.6003, 0, 0.7425], ["S", "2a", 0.9432, 0, 0.3487]], "relaxed_in": "r²SCAN", "before_relaxation": {"source": "a calculated one from the Alexandria database", "space_group": "P3m1", "cell": {"a": 3.557, "c": 6.879}, "sites": [["Ag", "1a", 0, 0, 0], ["Mn", "1b", "1/3", "2/3", 0.4617], ["S", "1a", 0, 0, 0.6465], ["S", "1c", "2/3", "1/3", 0.2573]]}}, "values": {"formation_energy_eV_per_atom": -0.598, "energy_above_hull_meV_per_atom": 26, "cohesive_energy_eV_per_atom": 3.6, "band_gap_eV": 0.0, "states_at_fermi_level_per_eV_per_atom": 0.24, "unenhanced_sommerfeld_coefficient_mJ_per_K2_per_mol_of_atoms": 0.56, "density_g_per_cm3": 5.03, "volume_Å3_per_atom": 18.71, "magnetic_order": "antiferromagnetic", "kind_of_order_is_decided_in_this_method": true, "net_moment_μB_per_formula_unit": 0.0, "dimensions_of_bonding": 3, "is_polar": true, "nearest_neighbours_Å": {"Mn–S": 2.35, "Ag–S": 2.41}, "neighbours": {"Ag": "4 S (1 at 2.41, 2 at 2.61 and 1 at 2.96 Å) [AgS₄, with angles of 78, 88, 117 and 135°]", "Mn": "6 S at 2.35 to 2.54 Å [MnS₆ octahedron, angles 87 to 95°]", "S1": "3 Mn (1 at 2.40 and 2 at 2.54 Å) and 3 Ag (2 at 2.61 and 1 at 2.96 Å)", "S2": "3 Mn (1 at 2.35 and 2 at 2.45 Å) and 1 Ag at 2.41 Å"}, "shortest_distances_of_other_pairs_Å": {"Ag–Ag": 3.53, "Mn–Mn": 3.53, "Ag–Mn": 3.61}, "lowest_mixture_of_other_formulas": [{"formula": "AgMn2S4", "space_group": "Fd-3m", "share_of_atoms": 0.583, "formation_energy_eV_per_atom": -0.697, "structure_is_by_analogy": true}, {"formula": "Ag2S", "space_group": "Cmcm", "share_of_atoms": 0.25, "formation_energy_eV_per_atom": -0.125, "structure_is_from": "the Materials Project"}, {"formula": "MnS", "space_group": "F-43m", "share_of_atoms": 0.167, "formation_energy_eV_per_atom": -1.12, "structure_is_from": "the Materials Project"}], "energy_above_that_mixture_meV_per_atom": 26}, "notes_on_the_results": {"notes": ["The crystal's relaxation began in space group P3m1 with 4 atoms in the primitive cell, and didn't keep that symmetry.", "Through its 4 S, Ag shares edges with 3 Mn, and corners with 6 Ag (Ag–S–Ag 78 to 88°) and 6 Mn. Through its 6 S, Mn shares edges with 3 Ag and 6 Mn, and corners with 6 Ag.", "The MnS in the mixture lies 45 meV per atom below its usual form, which is in space group Fm-3m (COD 9008675).", "Another structure of this formula, one from Alexandria in space group C2/m, lies 2 meV per atom above the crystal, which counts as a tie, and its volume is about 5% larger.", "Against the structure on which the magnetic orders were first compared, the lowest one's relaxation strains the crystal by up to 2.5% and shifts atoms by up to 0.28 Å.", "Its electrons could fill whole bands, but these overlap the next by at least 0.82 eV."]}, "run_times": {"relaxation_and_ground_state": ["The learned potential PET-OMat, first guess at the structure, which DFT may not use (4 atoms): 8 s on 4 vCPUs (AMD EPYC).", "r²SCAN single point, 5 runs (spin-polarised): from 10 s (4 atoms, 196 k-points) to 19 s (4 atoms, 864 k-points, light settings) on 4 vCPUs (Intel Xeon), summing to 69 s.", "r²SCAN single point, 10 runs (spin-polarised): from 7 s (8 atoms, 432 k-points, light settings) to 1.7 min (16 atoms, 900 k-points) on 16 vCPUs, summing to 5.8 min.", "r²SCAN relaxation (4 atoms, 576 k-points, spin-polarised, 7 steps): 32 s on 4 vCPUs (Intel Xeon).", "r²SCAN relaxation, 6 runs (spin-polarised): from 9 s (8 atoms, 324 k-points, 4 steps) to 68 s (8 atoms, 1,800 k-points, 3 steps) on 16 vCPUs, summing to 3.6 min.", "r²SCAN single point with band energies (8 atoms, 1,800 k-points, bands at 463 k-points, spin-polarised): 68 s on 16 vCPUs (Intel Xeon).", "Together these used 2.9 vCPU-hours."]}}